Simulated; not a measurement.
{"property": "core-level binding energies and their shifts (XPS)", "surface": "bare NiAl(110)", "species": "MoOCl4 (tetrachlorooxomolybdenum), adsorbed whole. Its Mo is bonded to 1 Ni of the surface; its O is bonded to 1 Al of the surface; 3 of its Cl are each bonded to 1 Al of the surface.", "structure_from": "r²SCAN+rVV10 in our DFT code relaxed it, after a search with a learned potential. It's the lowest structure found in which the adsorbate stays whole, but the search also met a lower product of a reaction. In that functional it lies at -3.22 eV from the clean slab and the free adsorbate.", "series": ["Core levels after adsorption of compounds of Mo on bare NiAl(110), changing the ligands", "Core levels after adsorption of MoOCl4 on bare silicides and aluminides, changing the compound"], "slab": "The slab was cut from the bulk crystal, with 4 atomic layers. The lowest 2 are held at the bulk's places. Here its cell has 32 Ni, 32 Al, Mo, O and 4 Cl in all, on 0.92 nm², which makes 1.08 of the added species per nm².", "definition": "A binding energy is the energy that takes one electron out of that atom's core shell, with the other electrons relaxed and the nuclei held, as in the main line of an X-ray photoelectron spectrum (XPS). It counts from the Fermi level. For a shift from a gas, the clean face's work function is added. A shift is this line less the other, so that a positive one is a higher binding energy. Its initial-state part is the change in the depth of the shell's Kohn–Sham level without a hole, and its final-state part is the rest, which is negative where the hole is better screened. Satellites, multiplets and vibrations are left out.", "method": "Plane-wave PAW DFT in VASP 6.6.1, in r²SCAN, RPBE and PBEsol, all on that one structure, with a cutoff of 450 eV, real-space projectors, Gaussian smearing of 0.15 eV, a Γ-centred 3×3 mesh, and the Coulomb kernel cut off across the vacuum. The PAW files are Ni, Al_GW, Mo_sv, O and Cl_GW. Each energy is the difference of two self-consistent total energies, with and without the hole (ΔSCF). The hole is spherical and has no spin, and the rest of the core is frozen. The runs are spin-polarised, with a free moment. The electron goes to the Fermi level. Our own classical correction, for a charge and its mirror image with the calculated dipole, takes out the repulsion of the hole's periodic images. Where a run lost the species' moment, it was started again with a moment held at first and then freed, and the lower state is used, unless that start failed or strongly magnetised the slab. Charges are Bader's, from critic2, and count the hole's own. They're only a rough guide to a shift, since a hole makes its atom's basin swell, and the border between two atoms of one element moves easily. So a species' gain of Bader electrons overstates what the hole draws from the slab, most of all where its atom is bonded to the surface. A bond here is a distance within about 0.4 Å of the sum of two covalent radii.", "scale": "The calculation gives only differences, so each functional is made to match one measured line of each element, which no shift depends on: Mo 3d5/2 at 227.9 eV from the Fermi level in molybdenum (as given by the X-Ray Data Booklet); Cl 2p3/2 at 207.39 eV in HCl gas (as given by Beach, 1985); O 1s at 539.9 eV in H2O gas (as given by Ozaki et al., 2016); Ni 2p3/2 at 852.8 eV from the Fermi level in NiAl (as given by Hsu et al., 1988); Al 2p3/2 at 72.7 eV from the Fermi level in aluminium (as given by Preobrajenski et al., 2021).", "known_errors": "Our lab check was on faces of metals, clean and with atoms or small molecules. r²SCAN missed 19 measured shifts of the substrate's own top atoms by 0.07 eV on average, or 20% of their mean size (RPBE by 0.06 eV and PBEsol by 0.06 eV), and by 0.1 at most, and had the right sign in 15 of the 15 of 0.2 eV or more. It missed 34 binding energies by 0.20 eV on average, or 0.05% (RPBE by 0.26 eV and PBEsol by 0.27 eV), and by 0.7 at most. In a change of those from one species or surface to another it missed by 0.29 eV, or 23% of the changes' mean size. That met our own marks. It had no case like this one, with such a species on this sort of substrate, so these values' errors may be larger. A transition metal's own line in a compound is less sure: r²SCAN missed 6 measured shifts of Ti, Cr, Fe and Co between gases by 0.45 eV on average, or 18% (HSE06 by 0.30 eV). The scale of Mo and Al is set in a metallic crystal, and carries over to other materials less well. On such scales r²SCAN's binding energies of gases were off from measurements by -0.1 to +0.1 eV for Sn, -1.2 to -0.3 eV for Ti, -1.1 to -0.3 eV for Cr, +0.3 to +0.4 eV for Fe and +0.2 to +0.9 eV for Co (at most 0.3%), and no other element was tested. A distance between such a line and another element's has that error too, and shifts between like compounds should be surer. On the molecules by which we chose the PAW files, r²SCAN's shifts differed on average from those of all-electron PySCF, whose whole core relaxes, by 0.17 eV for Mo (3%; 4 molecules; 0.04 eV in the final-state part alone), 0.09 eV for Cl (3%; 7 molecules; 0.03 eV in the final-state part alone), 0.03 eV for O (2%; 8 molecules; 0.05 eV in the final-state part alone), 0.08 eV for Ni (8%; 3 molecules; 0.23 eV in the final-state part alone) and 0.15 eV for Al (6%; 6 molecules; 0.09 eV in the final-state part alone). In tests on Al, Cu or Ru, a line moved by 0.02 eV on average and 0.07 at most with the holes twice as far apart, at the same coverage (6 holes, in PBEsol); by 0.01 eV on average and 0.02 at most with a finer k-mesh (6 holes, in PBEsol); by 0.04 eV on average and 0.14 at most with a cutoff of 600 eV and exact projectors (6 holes, in r²SCAN). At the top of a tall species the holes' distance moved one by 0.11 eV. No thicker slab of a metal was tested. No shift of a surface species from a free molecule was checked against measurements, and such a one also has the error of the face's vacuum level. The lines are for this coverage, and include the field of the species in the other cells. In three PBEsol tests outside metals, a quarter of the coverage moved a line by 0.14 to 0.37 eV, or 14 to 27% of the species' change to the vacuum level. A line also depends on its structure: bonds 0.02 Å shorter moved one molecule's Hf 4f by 0.22 eV.", "not_calculated": "The lines of 1 further sort of atom in or beside the species.", "substrate": {"about": "Its own lines are of a hole in a supercell of 128 atoms of the bulk crystal, at the slab's calculated lattice. The scales' crystals have lattices of their own, so even a pure metal's line can differ a little from the one that sets its scale.", "binding_energy_eV": {"Ni 2p3/2": {"r²SCAN": 852.87, "RPBE": 852.87, "PBEsol": 852.87}, "Al 2p3/2": {"r²SCAN": 72.42, "RPBE": 72.48, "PBEsol": 72.46}}, "clean_face's_work_function_eV": {"r²SCAN": 4.83, "RPBE": 4.62, "PBEsol": 4.81}, "work_function_with_the_species_in_r²SCAN_eV": 5.71}, "lines": [{"line": "Mo 3d5/2", "atom": "Mo1", "which_is": "Mo in MoOCl4, bonded to O and 4 Cl, and to Ni of the surface", "atoms_like_it_with_itself": 1, "bond_lengths_ang": {"O": [1.8], "Cl": [2.3, 2.46, 2.46, 2.68], "surface Ni": [2.61]}, "height_over_the_clean_face's_outermost_heavy_atom_ang": 2.3, "doubt": "The atom has a moment, so its measured line is split by the hole's spin, and this is only about the mean of those parts.", "binding_energy_eV": {"r²SCAN": 228.79, "RPBE": 228.82, "PBEsol": 228.84}, "shifts": [{"from": "free MoOCl4's Mo bonded to O and 4 Cl", "eV": {"r²SCAN": -6.46, "RPBE": -6.12, "PBEsol": -5.88}, "initial-state_part_in_r²SCAN_eV": -2.95, "final-state_part_in_r²SCAN_eV": -3.51}], "in_r²SCAN": {"bader_charge_without_and_with_the_hole_e": [1.79, 1.46], "species'_gain_of_bader_electrons_with_the_hole": 1.15, "moment_without_and_with_the_hole_muB": [1.33, 2.0], "correction_for_the_hole's_images_already_included_eV": 0.0}}, {"line": "Cl 2p3/2", "atom": "Cl2", "which_is": "Cl in MoOCl4, bonded to Mo, and to Al of the surface", "atoms_like_it_with_itself": 1, "bond_lengths_ang": {"Mo": [2.68], "surface Al": [2.25]}, "height_over_the_clean_face's_outermost_heavy_atom_ang": 2.4, "binding_energy_eV": {"r²SCAN": 198.16, "RPBE": 198.28, "PBEsol": 198.37}, "shifts": [{"from": "free MoOCl4's Cl bonded to Mo", "eV": {"r²SCAN": -2.8, "RPBE": -2.79, "PBEsol": -2.63}, "initial-state_part_in_r²SCAN_eV": -0.76, "final-state_part_in_r²SCAN_eV": -2.04}], "in_r²SCAN": {"bader_charge_without_and_with_the_hole_e": [-0.75, -0.1], "species'_gain_of_bader_electrons_with_the_hole": 0.59, "correction_for_the_hole's_images_already_included_eV": -0.01}}, {"line": "Cl 2p3/2", "atom": "Cl3", "which_is": "Cl in MoOCl4, bonded to Mo, and to Al of the surface", "atoms_like_it_with_itself": 2, "bond_lengths_ang": {"Mo": [2.46], "surface Al": [2.31]}, "height_over_the_clean_face's_outermost_heavy_atom_ang": 2.4, "binding_energy_eV": {"r²SCAN": 198.56, "RPBE": 198.69, "PBEsol": 198.76}, "shifts": [{"from": "free MoOCl4's Cl bonded to Mo", "eV": {"r²SCAN": -2.4, "RPBE": -2.38, "PBEsol": -2.24}, "initial-state_part_in_r²SCAN_eV": -0.3, "final-state_part_in_r²SCAN_eV": -2.1}], "in_r²SCAN": {"bader_charge_without_and_with_the_hole_e": [-0.7, -0.08], "species'_gain_of_bader_electrons_with_the_hole": 0.62, "correction_for_the_hole's_images_already_included_eV": -0.01}}, {"line": "O 1s", "atom": "O4", "which_is": "O in MoOCl4, bonded to Mo, and to Al of the surface", "atoms_like_it_with_itself": 1, "bond_lengths_ang": {"Mo": [1.8], "surface Al": [1.82]}, "height_over_the_clean_face's_outermost_heavy_atom_ang": 1.9, "binding_energy_eV": {"r²SCAN": 529.64, "RPBE": 529.86, "PBEsol": 530.14}, "shifts": [{"from": "free MoOCl4's O bonded to Mo", "eV": {"r²SCAN": -4.65, "RPBE": -4.45, "PBEsol": -4.17}, "initial-state_part_in_r²SCAN_eV": -1.94, "final-state_part_in_r²SCAN_eV": -2.71}], "in_r²SCAN": {"bader_charge_without_and_with_the_hole_e": [-1.17, -0.81], "species'_gain_of_bader_electrons_with_the_hole": 0.81, "correction_for_the_hole's_images_already_included_eV": 0.0}}, {"line": "Cl 2p3/2", "atom": "Cl5", "which_is": "Cl in MoOCl4, bonded to Mo", "atoms_like_it_with_itself": 1, "bond_lengths_ang": {"Mo": [2.3]}, "height_over_the_clean_face's_outermost_heavy_atom_ang": 4.6, "doubt": "The hole draws much of an electron from the slab, although it lies over 4 Å above the surface. That state may be weak in a spectrum, whose main line would then lie higher.", "binding_energy_eV": {"r²SCAN": 197.49, "RPBE": 197.69, "PBEsol": 197.74}, "shifts": [{"from": "free MoOCl4's Cl bonded to Mo", "eV": {"r²SCAN": -3.47, "RPBE": -3.38, "PBEsol": -3.26}, "initial-state_part_in_r²SCAN_eV": -1.44, "final-state_part_in_r²SCAN_eV": -2.03}], "in_r²SCAN": {"bader_charge_without_and_with_the_hole_e": [-0.48, 0.03], "species'_gain_of_bader_electrons_with_the_hole": 0.85, "correction_for_the_hole's_images_already_included_eV": -0.13}}, {"line": "Ni 2p3/2", "atom": "Ni6", "which_is": "surface Ni bonded to 6 Al and 4 Ni, and to Mo of the species", "atoms_like_it_with_itself": 1, "bond_lengths_ang": {"Al": [2.34, 2.38, 2.46, 2.5, 2.5, 2.61], "Ni": [2.69, 2.73, 2.87, 3.06], "species Mo": [2.61]}, "height_over_the_clean_face's_outermost_heavy_atom_ang": -0.2, "binding_energy_eV": {"r²SCAN": 852.87, "RPBE": 852.86, "PBEsol": 852.85}, "shifts": [{"from": "the substrate's own line", "eV": {"r²SCAN": 0.0, "RPBE": -0.01, "PBEsol": -0.02}, "initial-state_part_in_r²SCAN_eV": -0.04, "final-state_part_in_r²SCAN_eV": 0.04}], "in_r²SCAN": {"bader_charge_without_and_with_the_hole_e": [-1.92, -1.21], "correction_for_the_hole's_images_already_included_eV": 0.0}}, {"line": "Al 2p3/2", "atom": "Al7", "which_is": "surface Al bonded to 6 Ni and 3 Al, and to O of the species", "atoms_like_it_with_itself": 1, "bond_lengths_ang": {"Ni": [2.48, 2.49, 2.57, 2.61, 2.62, 2.64], "Al": [2.88, 2.91, 3.02], "species O": [1.82]}, "height_over_the_clean_face's_outermost_heavy_atom_ang": 0.2, "binding_energy_eV": {"r²SCAN": 72.7, "RPBE": 72.77, "PBEsol": 72.75}, "shifts": [{"from": "the substrate's own line", "eV": {"r²SCAN": 0.28, "RPBE": 0.29, "PBEsol": 0.3}, "initial-state_part_in_r²SCAN_eV": 0.26, "final-state_part_in_r²SCAN_eV": 0.02}], "in_r²SCAN": {"bader_charge_without_and_with_the_hole_e": [1.86, 0.6], "correction_for_the_hole's_images_already_included_eV": 0.0}}, {"line": "Al 2p3/2", "atom": "Al8", "which_is": "surface Al bonded to 6 Ni and 3 Al, and to Cl of the species", "atoms_like_it_with_itself": 1, "bond_lengths_ang": {"Ni": [2.49, 2.5, 2.5, 2.57, 2.61, 2.63], "Al": [2.88, 2.91, 2.98], "species Cl": [2.33]}, "height_over_the_clean_face's_outermost_heavy_atom_ang": 0.1, "binding_energy_eV": {"r²SCAN": 72.79, "RPBE": 72.84, "PBEsol": 72.83}, "shifts": [{"from": "the substrate's own line", "eV": {"r²SCAN": 0.37, "RPBE": 0.37, "PBEsol": 0.38}, "initial-state_part_in_r²SCAN_eV": 0.48, "final-state_part_in_r²SCAN_eV": -0.11}], "in_r²SCAN": {"bader_charge_without_and_with_the_hole_e": [1.76, 0.33], "correction_for_the_hole's_images_already_included_eV": 0.0}}, {"line": "Al 2p3/2", "atom": "Al9", "which_is": "surface Al bonded to 6 Ni and 4 Al, and to Cl of the species", "atoms_like_it_with_itself": 1, "bond_lengths_ang": {"Ni": [2.5, 2.51, 2.51, 2.54, 2.6, 2.61], "Al": [2.88, 2.91, 3.01, 3.02], "species Cl": [2.31]}, "height_over_the_clean_face's_outermost_heavy_atom_ang": 0.1, "binding_energy_eV": {"r²SCAN": 72.78, "RPBE": 72.83, "PBEsol": 72.82}, "shifts": [{"from": "the substrate's own line", "eV": {"r²SCAN": 0.35, "RPBE": 0.35, "PBEsol": 0.36}, "initial-state_part_in_r²SCAN_eV": 0.44, "final-state_part_in_r²SCAN_eV": -0.09}], "in_r²SCAN": {"bader_charge_without_and_with_the_hole_e": [1.76, 0.34], "correction_for_the_hole's_images_already_included_eV": 0.0}}], "agreement_of_the_functionals": {"shifts_whose_sign_they_agree_on": 8, "shifts_whose_sign_they_disagree_on": 0, "other_shifts_within_0.1_eV_of_zero_in_one_or_more": 1, "their_mean_span": "0.19 eV, or 8% of the shifts' mean size"}, "clean_face's_top_atoms'_binding_energies_in_r²SCAN_eV": ["Al bonded to 6 Ni and 4 Al, 0.0 Å deep: 72.25", "Ni bonded to 6 Al and 4 Ni, 0.2 Å deep: 852.50", "Al bonded to 8 Ni and 6 Al, 2.1 Å deep: 72.27", "Ni bonded to 8 Al and 6 Ni, 2.1 Å deep: 852.83"], "structure": {"about": "In Å, with z along the outward normal. The atoms with lines are numbered, and the rest of the species and the slab's nearest atoms follow.", "cell_ang": [[11.43, 0.0, 0.0], [-5.715, 8.082, 0.0], [0.0, 0.0, 21.0]], "atoms": ["Mo1 0.00 0.00 0.00", "Cl2 1.87 1.92 0.06", "Cl3 1.77 -1.71 0.09", "O4 -1.23 -1.24 -0.45", "Cl5 0.28 0.28 2.27", "Ni6 0.32 0.29 -2.58", "Al7 -1.21 -1.78 -2.19", "Al8 -1.18 2.26 -2.21", "Al9 1.70 -1.76 -2.22", "Cl -1.61 1.86 0.04", "Al 1.70 2.29 -2.15", "Al 1.71 0.25 -4.46", "Al -1.18 0.25 -4.42", "Ni -2.60 -3.79 -2.58", "Ni 0.24 4.27 -2.57", "Ni 0.24 -3.77 -2.58", "Ni -2.59 4.29 -2.58", "Ni 3.20 0.26 -2.59", "Ni -2.73 0.25 -2.59", "Ni 0.25 -1.76 -4.38", "Ni 3.10 -1.77 -4.42", "Ni -2.59 2.26 -4.41", "Ni -2.59 -1.76 -4.42", "Ni 0.27 2.26 -4.41", "Al -4.08 -1.80 -2.35", "Al 4.58 -1.78 -2.35", "Al -4.08 2.30 -2.37", "Al -4.03 4.29 -4.45", "Al -1.18 -3.79 -4.46", "Al -1.17 4.29 -4.46"]}, "run_times": ["the ground state of a slab in VASP, in PBEsol and then RPBE and then r²SCAN (70 atoms): 1,722 s on 16 vCPUs (AMD EPYC).", "the ground state of a slab in VASP, in r²SCAN and then RPBE and then PBEsol (70 atoms): 1,423 s on 16 vCPUs (AMD EPYC).", "a core hole of a slab in VASP, in PBEsol and then RPBE and then r²SCAN, 9 runs (70 atoms): 1,584 to 4,668 s each on 16 vCPUs (AMD EPYC, Intel Xeon).", "a core hole of a slab in VASP, in r²SCAN and then RPBE and then PBEsol, 8 runs (70 atoms): 2,198 to 3,611 s each on 16 vCPUs (AMD EPYC, Intel Xeon)."]}